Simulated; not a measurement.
{"formula": "LiAc4RhO8", "space_group": "Cmmm", "property": "refractive index and optical absorption", "method": {"name": "r²SCAN by independent particles, moved to HSE06's gap, without excitons, local fields, phonons or spin–orbit coupling", "program": "dft", "known_error": "We have no test on magnets, and in our tests on 54 other crystals with direct gaps over 1.2 eV, it missed the refractive index measured below the gap by 3% on average."}, "notes": ["Spin–orbit coupling, which is left out, may change the gap and this spectrum.", "The onsets share the error of HSE06's gap. In our one test on a magnet of a 4d or 5d metal HSE06's gap was about 2 eV wider than the measured one, and in 44 magnetic insulators of 3d metals it missed by 0.7 eV on average.", "The remaining notes are on the crystal's structure and ground state.", "The magnetic orders were compared without spin–orbit coupling, which is strong on Rh, and can change which is lowest.", "r²SCAN can choose the wrong magnetic order, or give one to a crystal that really has none."], "caution": "Some of these results are doubtful; see the notes after them.", "values": {"refractive_index_at_long_wavelengths": 2.12, "electronic_permittivity": 4.51, "refractive_index_at_589_nm": 2.22, "refractive_index_at_589_nm_by_polarisation": {"along a": 2.26, "along b": 2.09, "along c": 2.32}, "birefringence_at_long_wavelengths": 0.176, "birefringence_at_589_nm": 0.23, "abbe_number": null, "onset_of_direct_absorption_at_1_per_μm_eV": 1.86, "onset_above_band_gap_eV": 0.03, "onset_of_direct_absorption_at_10_per_μm_eV": 2.7, "direct_absorption_at_589_nm_per_μm": 0.025, "efficiency_of_an_ideal_solar_cell_0.5_μm_thick_by_direct_absorption_percent": 11.2}, "structure": {"cell": {"a": 5.896, "b": 13.088, "c": 5.847}, "sites": [["Li", "2a", 0, 0, 0], ["Rh", "2c", 0.5, 0, 0.5], ["Ac", "4i", 0, 0.3529, 0], ["Ac", "4j", 0, 0.1491, 0.5], ["O", "8m", 0.25, 0.25, 0.2474], ["O", "8o", 0.2589, 0, 0.2632]], "relaxed_in": "r²SCAN", "starting_structure": "a guess, made by putting other elements into another crystal's structure, and relaxing or resizing it with learned potentials"}, "ground_state": {"method": "r²SCAN", "program": "dft", "energy_above_hull_meV_per_atom": 13, "magnetic_order": "antiferromagnetic", "kind_of_order_is_decided_in_this_method": false}, "notes_on_the_results": {"notes": ["Every transition is moved up by 1.32 eV, which makes the least direct gap 1.85 eV, as in HSE06. That is also its band gap, to within 0.02 eV.", "The transition across r²SCAN's least direct gap is forbidden or nearly so: its Kane energy 2|p|²/m is under 0.01 eV. No transition at that point up to 3.0 eV higher has a mean Kane energy of 1 eV.", "Some polarisation reaches 1 per μm at 1.85 eV, and each has done so by 2.43 eV. But they don't all reach it at once until 2.66 eV. By axis, it is first reached at 1.86 eV along a, 2.42 eV along b and 1.85 eV along c.", "Up to 9 eV, the mean ε₂, smoothed by 0.1 eV, has peaks of 2.6 at 3.5 eV, 1.1 at 4.5 eV and 4.4 at 7.1 eV.", "Light of 589 nm lies above the direct gap, so the index there is the real part of a complex one, which we haven't tested and which can change fast with the wavelength. The mean index rises by 0.1208 from 656 to 486 nm, for an Abbe number of 10.1, which doesn't count, since the crystal absorbs at or near those wavelengths.", "Sunlight (AM1.5G) offers 18.9 mA/cm² above the band gap of 1.83 eV, of which a film 500 nm thick on a mirror, with no reflection at its front, absorbs 8.0. With only the radiative loss of a perfect absorber with that gap, a film's efficiency would be 11.2%. That is as uncertain as the absorption near the edge.", "The shift exceeds the gap that it corrects, so the strength of the absorption near the edge is uncertain. Where that absorption is strong, the index is uncertain too, even at long wavelengths. In a magnet one shift for all transitions is crude, and those within an ion's own shell, which colour many such crystals, are missing.", "HSE06 can hold up moments and open a false gap in a compound of a 4d or 5d metal that is really a metal, as many ruthenates and molybdates are.", "The remaining notes are on the crystal's structure and ground state.", "The magnetic order is undecided, since the states that were compared may fill their orbitals differently.", "Without a U, the gap in r²SCAN of a compound with moments on an open d shell can be several times too narrow."]}, "run_times": {"this_property": ["HSE06 single point with band energies (28 atoms, 12 k-points, bands at 3 k-points, spin-polarised): 52 s on 32 vCPUs (Intel Xeon).", "r²SCAN single point with independent-particle optics, 2 runs (28 atoms, 100 k-points, spin-polarised): 1.8 min (1 k-point for the optics, 143 empty bands) and 73 min (199 empty bands, k·p interpolation between the k-points) on 16 vCPUs (Intel Xeon).", "Together these used 20 vCPU-hours."]}}